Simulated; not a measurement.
{"formula": "HfZn2Ge", "space_group": "P4/mmm", "property": "plasma frequency and Fermi velocity", "method": {"name": "r²SCAN", "program": "The DFT code and BoltzTraP2 26.3.1", "known_error": "In our tests on 28 metals, its plasma frequencies missed the measured ones by 13% in the median and were mostly too high, most of all in the magnets Fe and FeSn, at 1.7 and 2.6 times the measured."}, "notes": ["BoltzTraP2 interpolated the bands from 1859 irreducible k-points. The sums over the Fermi surface are at 300 K, without spin–orbit coupling. The plasma frequency is Drude's, unscreened. All electrons are taken to have one mean free path λ, which isn't calculated. Correlations that make electrons heavier are left out."], "structure": {"cell": {"a": 3.932, "c": 4.153}, "sites": [["Hf", "1a", 0, 0, 0], ["Zn", "2e", 0, 0.5, 0.5], ["Ge", "1c", 0.5, 0.5, 0]], "relaxed_in": "r²SCAN", "starting_structure": "a calculated one, made by putting other elements into a structure from the Materials Project or the Crystallography Open Database and relaxing it with the learned potential PET-OMat"}, "values": {"plasma_frequency_eV": 6.58, "rms_fermi_velocity_1e5_m_per_s": 8.94, "resistivity_times_mean_free_path_1e-16_ohm_m2": 11.0, "lowest_plasma_frequency_eV": 6.17, "highest_plasma_frequency_eV": 6.77, "resistivity_times_mean_free_path_along_best_axis_1e-16_ohm_m2": 10.4, "resistivity_times_mean_free_path_along_worst_axis_1e-16_ohm_m2": 12.4}, "ground_state": {"method": "r²SCAN", "program": "dft", "energy_above_hull_meV_per_atom": 37, "magnetic_order": "none"}, "notes_on_the_results": {"notes": ["The plasma frequency is 6.77 eV in the ab plane and 6.17 along c, with a root mean square of 6.58. On their own k-mesh, these sums have 0.33 states per eV and atom at the Fermi level.", "The resistivity times λ is 10.4 × 10⁻¹⁶ Ω m² in the ab plane and 12.4 along c, with a harmonic mean of 11.0."]}, "run_times": {"this_property": ["r²SCAN single point with band energies, 6 runs (4 atoms, 686 k-points): from 10 s (bands at 292 k-points) to 14 s (bands at 320 k-points) on 4 vCPUs (AMD EPYC), summing to 74 s.", "r²SCAN single point with band energies (4 atoms, 686 k-points, bands at 1,859 k-points): 9 s on 16 vCPUs (AMD EPYC).", "BoltzTraP2, band interpolation and Boltzmann transport, 4 runs (4 atoms, 3 bands): from 7 s (120 irreducible k-points) to 25 s (1,859 irreducible k-points) on 4 vCPUs (AMD EPYC), summing to 53 s.", "Together these used 11 vCPU-minutes."]}}